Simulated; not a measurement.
{"formula": "Y2O2Se", "space_group": "P-3m1", "property": "Bader charges", "method": {"name": "r²SCAN, with Bader's analysis of the density", "program": "our DFT code", "known_error": "In our tests on over 100 crystals, our DFT code's and VASP's mean charges of an element differed by 0.01 e in the median, and by about 0.3 e at most, in perchlorates, where our DFT code's match a calculation with all the electrons."}, "notes": ["A Bader charge is not an oxidation state: in a salt it's usually smaller, and in an alloy it also counts how the atoms share the space.", "Our own script averages the atoms' charges, and gives any maximum of the density on a bond between two like atoms of a non-metal or metalloid to those atoms.", "The remaining notes are on the crystal's structure and ground state.", "The gap in r²SCAN is typically 20 to 30% too narrow, by our tests."], "caution": "The crystal's structure or ground state is in some doubt; see the notes after the results.", "structure": {"cell": {"a": 3.833, "c": 6.804}, "sites": [["Y", "2d", "1/3", "2/3", 0.2912], ["O", "2d", "1/3", "2/3", 0.6254], ["Se", "1a", 0, 0, 0]], "relaxed_in": "r²SCAN", "starting_structure": "a calculated one from the Materials Project"}, "values": {"mean_charges_e": {"Y": 2.14, "O": -1.45, "Se": -1.39}, "mean_basin_volumes_Å3": {"Y": 13.3, "O": 14.8, "Se": 30.3}}, "ground_state": {"method": "r²SCAN", "program": "our DFT code", "energy_above_hull_meV_per_atom": 0, "magnetic_order": "none"}, "notes_on_the_results": {"notes": ["The remaining notes are on the crystal's structure and ground state.", "Learned potentials relaxed some other structures of this formula and put them higher, and DFT didn't calculate them, so one may still be lower."]}, "run_times": {"this_property": ["Our DFT code, r²SCAN single point with Bader charges (5 atoms, 576 k-points): 5 s on 4 vCPUs (AMD EPYC)."]}}